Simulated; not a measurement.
{"formula": "Sr2Sb2O2Te3", "space_group": "C2/m", "property": "spin–orbit splittings at the band edges", "method": {"name": "r²SCAN with spin–orbit coupling", "program": "dft", "known_error": "In our tests on 11 semiconductors with no atom heavier than tellurium, r²SCAN's split-off energies were typically 5% under the measured ones (in Carrier and Wei, arXiv:cond-mat/0403409), while its gaps are usually too narrow, and its spin splittings have had only one test against measurement (Sakano et al., arXiv:1205.3005)."}, "notes": ["The bands, and so the gap, were made self-consistent with spin–orbit coupling, with no atom moved.", "The crystal has an inversion, which with time reversal keeps every level twofold, so no band's spins are split.", "Coordinates of k are in the reciprocal axes of the conventional cell.", "The remaining notes are on the crystal's structure and ground state.", "Without spin–orbit coupling, a narrow gap in r²SCAN+rVV10 of a compound of Sb, Te, Hg or Tl can be too wide as well as too narrow."], "values": {"r²SCAN_gap_without_the_coupling_eV": 0.38, "r²SCAN_gap_with_the_coupling_eV": 0.33, "valence_top_at": "zone-boundary point k = (1, 0, 0)", "conduction_bottom_at": "near k = (0.46, 0.5, 0.04)", "valence_spin_splitting_meV": 0, "valence_spin_splitting_coefficient_α_eV_Å": 0, "conduction_spin_splitting_meV": 0, "conduction_spin_splitting_coefficient_α_eV_Å": 0}, "structure": {"cell": {"a": 13.977, "b": 4.225, "c": 9.596, "beta": 121.16}, "sites": [["Sr", "4i", 0.1167, 0, 0.4064], ["Sb", "4i", 0.3103, 0, 0.8535], ["O", "4i", 0.3122, 0, 0.6483], ["Te", "2a", 0, 0, 0], ["Te", "4i", 0.3706, 0, 0.2849]], "relaxed_in": "r²SCAN+rVV10", "starting_structure": "a guess, made by putting other elements into another crystal's structure, and relaxing or resizing it with learned potentials"}, "ground_state": {"method": "r²SCAN+rVV10", "program": "dft", "energy_above_hull_meV_per_atom": 0, "magnetic_order": "none"}, "notes_on_the_results": {"notes": ["Without the coupling, neither edge is a threefold level that lies clear of the other bands, so no split-off energy is given."]}, "run_times": {"this_property": ["r²SCAN single point, 2 runs (9 atoms): 10 s (48 k-points) and 15 s (189 k-points) on 4 vCPUs (AMD EPYC).", "r²SCAN single point with band energies (9 atoms, 108 k-points, bands at 180 k-points): 12 s on 16 vCPUs (AMD EPYC).", "r²SCAN single point with band energies, 2 runs (9 atoms, 108 k-points): 16 s (bands at 39 k-points) and 16 s (bands at 15 k-points) on 4 vCPUs (AMD EPYC).", "r²SCAN+SOC single point with band energies (9 atoms, 81 k-points, with a search for the band edges over many further k-points): 15 s on 16 vCPUs (AMD EPYC).", "Together these used 11 vCPU-minutes."]}}